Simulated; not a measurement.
{"formula": "IrPdPt6", "space_group": "P4/mmm", "property": "magnetocrystalline anisotropy and orbital moments", "method": {"name": "r²SCAN with spin–orbit coupling, in the projected form, by second variation, summed by tetrahedra, without the spins' canting", "program": "dft", "known_error": "On 20 ferromagnetic metals in our tests, given their measured structures and orders, it had the measured easy direction for 16 and the anisotropy constant within a factor of two for 10, but another order can reverse its sign. r²SCAN has no unique form for spins that can tilt. On 60 random magnets with small cells, in the DFT code but with smearing, older PAW data and coarser k-meshes, the spin–orbit part in its multicollinear form, which we trust less, differed from the projected form's by a median of 21%, and had the other sign for 6."}, "notes": ["The anisotropy is for 0 K, and includes the dipolar energy. We haven't tested the orbital moments against measurements.", "An element's sites are numbered as they come in the structure."], "caution": "Some of these results are doubtful; see the notes after them.", "structure": {"cell": {"a": 3.926, "c": 7.841}, "sites": [["Ir", "1a", 0, 0, 0], ["Pd", "1b", 0, 0, 0.5], ["Pt", "1c", 0.5, 0.5, 0], ["Pt", "1d", 0.5, 0.5, 0.5], ["Pt", "4i", 0, 0.5, 0.2469]], "relaxed_in": "r²SCAN", "starting_structure": "a calculated one from the Alexandria database"}, "values": {"anisotropy_constant_MJ_per_m3": 0.058, "anisotropy_energy_meV_per_magnetic_atom": 0.022, "easy_axis": "c", "direction_is_clear_of_the_k_point_error": false, "spin_magnetisation_T": 0.25, "orbital_moments_μB": {"spins along c": {"Ir": 0.08, "Pd": -0.002, "Pt1": 0.048, "Pt2": 0.101, "Pt3": 0.047}, "spins along [110]": {"Ir": 0.098, "Pd": -0.015, "Pt1": 0.042, "Pt2": 0.093, "Pt3": 0.048}}}, "ground_state": {"method": "r²SCAN", "program": "dft", "energy_above_hull_meV_per_atom": 37, "magnetic_order": "ferromagnetic"}, "notes_on_the_results": {"notes": ["Spin–orbit coupling is added to the collinear state by second variation. In r²SCAN the spin moments within atomic spheres are Ir 0.64, Pd 0.21, Pt1 0.27, Pt2 0.37, Pt3 0.28 μB. The magnetic atoms are taken to be those of Ir and Pt2.", "The easy axis comes out as c. Spins at right angles to it, along [110], cost 0.022 meV per magnetic atom more, so K = 0.058 MJ/m³, to within about 0.130 from the k-points and how they are summed. K is too near its error, so which direction is easier isn't settled.", "In meV per magnetic atom, the energy along [110] less that along c is made of +0.031 from spin–orbit coupling in second variation with smearing, −0.009 from removing the smearing and +0.000 from the dipolar fields between the atoms (without a sample's shape). Half the change in each element's spin–orbit energy is Ir +1.363, Pd +0.110, Pt −1.294. That splits what two elements cause together equally between them, and would add up to the first part if second order were exact.", "Orbital moments are means over a site's atoms, projected on orthogonalised (Löwdin) atomic orbitals, in second variation, and positive where parallel to the atom's spin.", "The anisotropy field 2|K|/M would be 0.60 T and the hardness 1.10, but no field, magnetic hardness or energy product is given as a value, since K's sign isn't settled.", "The elements' parts nearly cancel, so second variation may be far off a self-consistent result.", "The dipolar part is summed over the spin density of the run without spin–orbit coupling. It leaves out each atom's field on itself, taking an atom to be all the points that lie nearest to it.", "In its projected form, r²SCAN sees the spin density only along the direction that is being tested, so a tilt of the spins away from that direction has no exchange field. Symmetry lets the spins cant when they lie along some of these directions. The projected form leaves out the energy of that canting, which can exceed the whole anisotropy, and reverse its sign.", "By the DFT code's own check, second variation's spin–orbit part may be off even in sign, through terms of higher order in the coupling or too coarse a k-mesh.", "The finest k-mesh has 11,664 points. The directions' energies are summed on it by tetrahedra, which have no smearing but converge more slowly with the k-mesh. The density, the spin and orbital moments and the elements' shares have a Gaussian smearing of 0.1 eV. The PAW data and the cutoff, of 627 eV, are the defaults of the DFT code.", "The remaining notes are on the crystal's structure and ground state.", "DFT often gives a metal weak moments that the real one lacks, so this one's may not be real.", "The ground state leaves out spin–orbit coupling, which is strong on Ir, and can change or remove the moments, and with them the order and any gap."]}, "run_times": {"this_property": ["r²SCAN single point (8 atoms, 432 k-points, spin-polarised): 40 s on 4 vCPUs (Intel Xeon).", "NumPy and SciPy, dipolar sum over the spin density: 5 s on 4 vCPUs (Intel Xeon).", "r²SCAN single point with force-theorem magnetic anisotropy, continued from the converged state, 2 runs (8 atoms, 432 k-points, spin-polarised): 4.1 min (3,456-point k-mesh for the non-self-consistent bands) and 21 min (11,664-point k-mesh for the non-self-consistent bands) on 4 vCPUs (Intel Xeon).", "Together these used 1.7 vCPU-hours."]}}